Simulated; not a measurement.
{"formula": "VCrPt2", "space_group": "P4/mmm", "property": "orbital make-up of the electronic states", "method": {"name": "r²SCAN, with Löwdin's projections of the states", "program": "our DFT code", "known_error": "In our tests on 61 crystals, our DFT code and VASP agreed within 0.05 eV on a centre and 1 point on a share nine times in ten, but another choice of orbitals often changes a share by 10 to 60% of itself, and typically moves a centre by 0.1 eV, or by 0.3 for an early metal's d and 0.7 for a metal's p."}, "notes": ["Our DFT code projects the states on free atoms' orbitals, made orthogonal by Löwdin's method, and our own script averages over energy, so counts and shares are approximate.", "A shell's centre is the mean energy of the middle 80% of its filled states, over all its element's atoms, and its marks are the means around their 10% and 90% points. Its count includes its share of the bonds, so a formally empty shell has one too.", "Energies are from the Fermi level, and states are counted down to −12 eV, or −17 for V 3d and Cr 3d. A shell may have gaps between its marks, so its centre is a mean and needn't be a level. Weight in a distant band can pull a mark far out, and the centre too.", "Densities of states are of both spins, and are converged to about 5%, except beside narrow peaks and in dips. Those at the Fermi level are averaged over about 0.1 eV, so beside a steep edge they take in its tail.", "The rest of the states lies in shells that aren't named, such as most elements' outer s, or in no orbital, as between the atoms. Most metals' empty p shells aren't projected on, so their neighbours' counts and shares take in part of that weight.", "These states are calculated without spin–orbit coupling, which would split Pt 5d.", "The remaining notes are on the crystal's structure and ground state.", "r²SCAN puts the magnetic metals Cr, Fe and Co too low in energy beside many of their compounds, so one that has been made can seem unstable, most of all where that element is among its competing phases.", "r²SCAN can give a metal moments that are too large, or that the real one lacks, and can choose the wrong order."], "values": {"filled_shells": {"V 3d": {"electrons_per_atom": 3.8, "centre_eV": -1.92, "lower_mark_eV": -5.3, "upper_mark_eV": -0.4}, "Cr 3d": {"electrons_per_atom": 5.0, "centre_eV": -1.98, "lower_mark_eV": -5.1, "upper_mark_eV": -0.5}, "Pt 5d": {"electrons_per_atom": 8.9, "centre_eV": -4.13, "lower_mark_eV": -6.0, "upper_mark_eV": -1.8}}, "states_at_the_fermi_level_per_eV_per_atom": 0.7, "mean_states_per_eV_per_atom_in_ranges_from_the_fermi_level": {"−1.5 to 0 eV": 1.08, "−0.3 to 0 eV": 0.64, "0 to 0.3 eV": 0.86, "0 to 1.5 eV": 0.58}, "shares_at_the_fermi_level_percent": {"V 3d": 41, "Cr 3d": 26, "Pt 5d": 24, "the rest": 9}, "states_at_the_fermi_level_per_eV_per_atom_of_its_element": {"V 3d": 1.14, "Cr 3d": 0.74, "Pt 5d": 0.34}}, "structure": {"cell": {"a": 3.861, "c": 3.833}, "sites": [["V", "1a", 0, 0, 0], ["Cr", "1c", 0.5, 0.5, 0], ["Pt", "2e", 0, 0.5, 0.5]], "relaxed_in": "r²SCAN", "starting_structure": "a calculated one from the Open Quantum Materials Database"}, "ground_state": {"method": "r²SCAN", "program": "our DFT code", "energy_above_hull_meV_per_atom": 35, "magnetic_order": "ferrimagnetic"}, "notes_on_the_results": {"notes": ["Within 1.5 eV of the Fermi level the density of states, per eV and atom and averaged over about 0.1 eV, is highest (1.43) at −1.25 eV. Within 1.5 eV of the Fermi level it is lowest (0.34) at +1.25 eV."]}, "run_times": {"this_property": ["Our DFT code, r²SCAN single point with density of states (4 atoms, 9×9×9 k-mesh, 17×17×17 k-mesh for the density of states, spin-polarised): 46 s on 4 vCPUs (AMD EPYC)."]}}